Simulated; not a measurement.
{"formula": "Cs2W3O9(TeO3)", "space_group": "P6_3", "property": "relaxed structure and ground state", "method": {"name": "HSEsol", "program": "dft", "in_general": "The crystal is relaxed with density functional theory in a plane-wave PAW code, using HSEsol, a hybrid of PBEsol with a quarter of exact exchange at short range, with spin. DFT starts from a learned potential's guess (PET-MAD or PET-OMat) where that lies near the starting structure, and from the starting structure too where the guess goes far. A few collinear magnetic orders are tried wherever a moment survives, and the relaxation keeps the starting symmetry unless such an order lowers it. All this is at 0 K, for perfectly ordered crystals, without zero-point energy, spin–orbit coupling, a Hubbard U or long-range dispersion forces. Here r²SCAN relaxes each crystal first and searches its magnetic orders. HSEsol then relaxes it again on a coarser k-mesh, and its energy is corrected to the usual mesh by the change that r²SCAN shows between the two. In HSE06, where we tested it, that leaves an error of about 2 meV per atom in an insulator, and up to 20 in a metal. Where both functionals give a crystal no moments and a gap of over 0.15 eV, and r²SCAN shows that the coarser mesh displaces its structure, that is corrected in the same way.", "caveats": ["HSEsol keeps HSE06's screening length, which HSE06's authors chose partly by its agreement with 13 solids' measured band gaps, and this crystal may have been among them."]}, "structure": {"cell": {"a": 7.279, "c": 12.376}, "sites": [["Cs", "2b", "1/3", "2/3", 0], ["Cs", "2b", "1/3", "2/3", 0.3646], ["W", "6c", 0.1477, 0.338, 0.6661], ["Te", "2a", 0, 0, 0.4294], ["O", "6c", 0.0905, 0.5487, 0.6295], ["O", "6c", 0.1213, 0.2476, 0.1742], ["O", "6c", 0.1271, 0.8667, 0.5019], ["O", "6c", 0.1923, 0.3849, 0.8032]], "relaxed_in": "HSEsol", "starting_structure": "a measured one from the Crystallography Open Database", "before_relaxation": {"space_group": "P6_3", "cell": {"a": 7.328, "c": 12.408}, "sites": [["Cs", "2b", "1/3", "2/3", 0], ["Cs", "2b", "1/3", "2/3", 0.3569], ["W", "6c", 0.1459, 0.3387, 0.6635], ["Te", "2a", 0, 0, 0.4269], ["O", "6c", 0.0883, 0.5483, 0.6253], ["O", "6c", 0.1226, 0.2493, 0.1731], ["O", "6c", 0.1284, 0.8664, 0.4988], ["O", "6c", 0.1942, 0.39, 0.8012]]}}, "values": {"volume_Å3_per_atom": 15.78, "density_g_per_cm3": 6.65, "formation_energy_eV_per_atom": -2.06, "band_gap_eV": 4.07, "least_direct_gap_eV": 4.07, "magnetic_order": "none"}, "measured": ["Measured at an unlisted temperature: a = 7.328 Å and c = 12.408 Å (Zhao et al., Crystal Growth & Design, 2015; COD 4513481). The relaxed volume is 1.6% smaller. In the measured cell, the relaxed fractional coordinates put every atom within 0.07 Å of its measured place."], "notes_on_the_results": {"notes": ["Relaxed Cs₂W₃O₉(TeO₃): space group P6_3, 36 atoms in the primitive cell, 15.78 Å³ per atom, 6.65 g/cm³", "Neighbours: Cs1 has 15 O at 3.01 to 3.69 Å. Cs2 has 15 O (3 at 3.07 and 12 at 3.54 to 3.73 Å) [3 more O at 3.95 Å]. W has 6 O at 1.73 to 2.10 Å [WO₆ octahedron, uneven bonds, angles 80 to 100°]. Te has 3 O at 1.87 Å [TeO₃ trigonal pyramid]. O1 has 2 W at 1.84 and 2.00 Å (139° apart) and 1 Cs at 3.12 Å. O2 has 2 W at 1.82 and 2.01 Å (150° apart) and 2 Cs at 3.41 and 3.54 Å. O3 has 1 Te at 1.87 Å, 1 W at 2.10 Å (Te–O–W 132°) and 3 Cs (1 at 3.07, 1 at 3.65 and 1 at 3.69 Å). O4 has 1 W at 1.73 Å and 3 Cs (1 at 3.01 and 2 at 3.73 Å). The shortest W–W distance is 3.60 Å.", "Formation energy: −2.060 eV per atom, from bcc Cs (space group Im-3m), bcc W (space group Im-3m), trigonal Te (space group P3_121) and O₂ molecules.", "Magnetism: no moments.", "r²SCAN had relaxed the crystal to 16.26 Å³ per atom.", "Band gap (HSEsol): 4.07 eV, direct, at Γ. On this structure r²SCAN's gap is 3.22 eV, and direct."]}, "run_times": {"this_calculation": ["The learned potential PET-MAD, first guess at the structure, which DFT may not use (36 atoms): 14 s on 4 vCPUs (Intel Xeon).", "r²SCAN single point, 2 runs (36 atoms, 18 k-points): 34 s and 1.8 min (spin-polarised) on 4 vCPUs (Intel Xeon).", "r²SCAN single point, 2 runs (36 atoms, 75 k-points): 14 to 43 s each on 16 vCPUs.", "r²SCAN relaxation (36 atoms, 18 k-points, 7 steps): 29 s on 16 vCPUs (Intel Xeon).", "HSEsol relaxation (36 atoms, 18 k-points, 9 steps): 25 min on 16 vCPUs (AMD EPYC).", "r²SCAN single point with band energies, 2 runs (36 atoms, 32 k-points): 16 s (bands at 24 k-points) and 18 s (bands at 12 k-points) on 16 vCPUs.", "HSEsol single point with band energies (36 atoms, 18 k-points, bands at 1 k-point): 3.6 min on 16 vCPUs (Intel Xeon).", "Together these used 8.3 vCPU-hours."]}}